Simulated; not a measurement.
{"formula": "Ba3Sr4O7", "space_group": "Immm", "property": "point defect", "of": {"defect": "Li on Sr's site", "site": ["Sr", "4i", 0, 0, 0.2852]}, "method": {"name": "r²SCAN supercell at one k-point, searched from several starting structures in PBEsol, corrected for its size, and set against HSE06's band edges", "program": "VASP 6.6.1, with our DFT code for the band edges and the permittivity, and pydefect 0.10.1 for the correction", "known_error": "Twenty-four acceptors' levels were 0.26 eV from measured ones on average, and mostly too deep; formation energies were 0.5 eV off for Schottky and Frenkel pairs, nearly all in halides, and a like calculation of neutral oxygen vacancies was 0.8 eV off."}, "notes": ["Charges from +1 to −1 were calculated, in a supercell of 84 atoms whose images lie 11.3 Å apart. There, at one mean-value k-point, away from Γ, VASP relaxed eleven defect structures with PBEsol, and then, with r²SCAN, the best at each charge that the defect held. A relaxation stops, often at its first step in the second functional, once it is predicted to gain under 4 meV more in the first or 8 meV in the second, and that gain is counted. One that runs out of steps may have up to 50 meV left. The size correction (after Kumagai and Oba) uses a static permittivity of 28 to 43 by axis. Of two sites it is on the one that is lowest at a charge of −1, by 0.02 eV in PBEsol. Its other charges were started only there, and on another site its levels may differ.", "The remaining notes are on the crystal's structure and ground state.", "The gap in r²SCAN is typically 20 to 30% too narrow, by our tests."], "caution": "Some of these results are doubtful; see the notes after them.", "structure": {"cell": {"a": 3.763, "b": 5.336, "c": 26.466}, "sites": [["Ba", "2a", 0, 0, 0], ["Ba", "4i", 0, 0, 0.1451], ["Sr", "4i", 0, 0, 0.2852], ["Sr", "4i", 0, 0, 0.4282], ["O", "2d", 0.5, 0, 0.5], ["O", "4j", 0.5, 0, 0.0735], ["O", "4j", 0.5, 0, 0.2221], ["O", "4j", 0.5, 0, 0.3597]], "relaxed_in": "r²SCAN", "starting_structure": "a calculated one from the Materials Project"}, "values": {"host_band_gap_eV": 3.86, "stable_charges": [-1], "further_charges_may_be_stable": true, "transition_levels": [], "formation_energy_with_fermi_level_at_valence_band_top_eV": {"-1": 2.03}, "formation_energy_with_fermi_level_in_mid_gap_eV": 0.1, "growth_for_these_energies": {"favours_the_defect": "most", "chemical_potentials_from_elements_at_0_K_eV": {"Li": -2.42, "Sr": -4.85}, "in_equilibrium_with": ["the phases into which the crystal would decompose, in its place", "O₂ gas at 1000 K and 1 bar", "solid SrO from the Materials Project", "solid Li₂O from the Materials Project"]}}, "ground_state": {"method": "r²SCAN", "program": "our DFT code", "energy_above_hull_meV_per_atom": 36, "magnetic_order": "none"}, "notes_on_the_results": {"notes": ["Aligned by the mean electrostatic potential, HSE06's valence-band top lies 0.75 eV below r²SCAN's, and its conduction-band bottom 0.33 eV above r²SCAN's, whose gap is 2.78 eV with the supercell's settings. Unless it is said below, a deep level stays put while those edges move, so its depth changes by that edge's shift.", "It isn't known whether the defect can turn positive.", "At a charge of −1, it has 2 O at 2.00 Å, where Sr had 6 O at 2.52 to 2.73 Å (of which 4 O are now 2.89 to 3.51 Å away), and lies 0.7 Å off the site. At a charge of 0 the defect has the localised hole. 58% of its orbital is on one O, with 24% in all on two more O, up to 5.2 Å away. The first O's 3 bonds to Sr, of 2.41 to 2.70 Å, lengthen by between 0.05 and 0.19 Å, and its 2 bonds to Ba, of 2.63 Å, hardly change.", "At a charge of +1 it or the atoms near it can rearrange, but the best such structure that was found misses being stable by 0.37 eV where it comes nearest: it has 3 O at 1.87 to 2.72 Å, where Sr had 6 O at 2.52 to 2.73 Å (of which 3 O are now 3.06 to 3.17 Å away), and lies 0.8 Å off the site, and one O atom has moved 2.7 Å off its site, and two O have formed a bond of 1.49 Å.", "These energies put the crystal 36 meV per atom above its competing phases of other formulas, so it is taken as level with them, which narrows the chemical potentials' range or fixes them.", "The following capture's numbers are only for information, and aren't settled, since the energy of one of its two charges isn't. At a charge of 0 the defect can capture an electron from the conduction-band bottom, which frees 3.37 eV. The atoms then move, by 2.2 amu^½ Å in mass-weighted distance, and give 0.75 eV to phonons, so the emission peaks at 2.62 eV. Of that relaxation, 0.36 eV is the correction for the cell's size, mostly for the ions' polarisation beyond it. The motion and its forces are only those within the cell. By the forces that set off that motion, the phonons' mean energy is 41 meV, and so the Huang–Rhys factor is 18. That makes the band 0.41 eV wide at half its height in the cold, and 0.51 eV at 300 K. The two states' parabolas cross 2.3 eV up, which is the classical barrier to capture without light. Any error in HSE06's gap passes into these energies.", "A hole traps itself beside it by 0.49 eV, and in the perfect crystal by 0.36 eV, so the defect hardly binds it, and the energy and levels at a charge of 0 aren't counted.", "These numbers aren't settled, and are only for information. With the Fermi level at the valence-band top, the formation energy came out at 1.92 eV at a charge of +1 and 1.54 eV at 0. A localised carrier's energy is from an orbital of the distorted cell without it, and moves with its band edge from r²SCAN to HSE06. Counted from the valence-band top, the runs put the level (0/−1) at 0.49 eV.", "O₂ is taken as no richer than at 1000 K and 1 bar, and all else is at 0 K. With the Fermi level less than 1.82 eV below the conduction-band bottom its energy is below zero, so it would form until it had pushed the Fermi level back.", "Only the nearest neighbours are listed, so longer bonds may be left out. HSE06 often makes so wide a gap too narrow, by a few tenths of an eV or, in the widest, by over 2 eV, so levels may lie further from one edge or both than is given, and one just inside the true gap may be missed. The edges' error also passes into the formation energies of charged states, and of those with a shallow or localised carrier."]}, "run_times": {"this_property": ["Our DFT code, r²SCAN single point (14 atoms, 48 k-points): 7 s on 4 vCPUs (Intel Xeon 6975P-C).", "Our DFT code, HSE06 single point with band energies (14 atoms, 49 k-points, bands at 3 k-points): 86 s on 16 vCPUs (AMD EPYC).", "Our DFT code, r²SCAN single point with band energies (14 atoms, 120 k-points, bands at 4 k-points): 12 s on 4 vCPUs (Intel Xeon 6975P-C).", "Our DFT code, r²SCAN DFPT Γ-point phonons, permittivity and Born charges with their ground state (14 atoms, 49 k-points, further k-points of its own for the field's response): 91 s on 4 vCPUs (Intel Xeon 6975P-C).", "pydefect, finite-size charge corrections, 17 runs: 2 to 7 s each on 4 vCPUs, summing to 53 s.", "Its runs, timed or not, include those on the perfect crystal, and any on an element, but not those behind its hull of competing phases."]}}